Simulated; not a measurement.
{"film": "amorphous Ga–Zn oxide (Ga:Zn = 1:2)", "defect": "an oxygen vacancy", "method": "Plane-wave PAW DFT in VASP 6.6.1, with the potentials In_d, Ga_d_GW, Zn, O and H, at 450 eV, in a periodic amorphous cell of about 72 metal atoms, made self-consistent at the one k-point (¼, ¼, ¼). Each run begins with a rough one in PBEsol, which in a charged cell gives a BRMIX warning, as it starts from neutral atoms. Every run is a single point at a structure that r²SCAN relaxed in our DFT code, in a cell that a learned potential had quenched. A defect's structure is a minimum from a search about one site. It needn't be the lowest there, nor its charge the stable one. The cell has one defect for about 100 O, and a uniform background cancels any charge. Its O are matched to the perfect film's by the least movement, which also names any vacant site, and a distance from the defect is from the nearest of that site and its H. The O K edge is the absorption of X-rays by one O's 1s electron, in the dipole approximation, as the mean of three polarisations. The cell is made self-consistent, without spin, with a whole 1s electron or half of one taken from that O and from the cell, in the meta-GGA r²SCAN or LAK. With that density held, the empty levels are found at four special k-points. A line's energy is its level, plus the cost in total energy of the whole hole in the same functional, plus one constant for each method, which puts crystalline ZnO's highest peak at 537.6 eV, the median of seven published spectra, which span 1.1 eV. Lines are Gaussians, 1 eV wide at half height, and there are no vibrations or excitations of a second electron. Everything is for 528 to 548 eV. The edge is where the cross-section first reaches 0.25 Mb, the mean energy is weighted by it, and a peak is a maximum that stands out by 3% of the highest. An initial-state shift is the depth of r²SCAN's 1s level with no hole, less the mean in the perfect cell. For that, the levels of the half of the atoms that lie furthest from the defect are aligned with the perfect cell's. The O is the hydroxyl's, or at a vacancy the one within 4 Å whose level the vacancy changes most, up or down. It's compared with the O at the same site of the perfect film. A film's spectrum would be the mean over all its O. The initial-state shifts aren't corrected for the charged defect's periodic images or background. In, Ga and Zn count as bonded to O within 2.65, 2.35 and 2.5 Å, and to H within 2.45, 2.2 and 2.25, and H to O within 1.3.", "film's_making": "The film is modelled by 7 cubic, periodic and stoichiometric cells of 156 atoms, with no surface and no hydrogen of their own. A learned potential cooled each from a melt, at 30 K/ps from 1,900 to 700 K, at no pressure. Most compositions were cooled more slowly, but those like this one then tend to crystallise. 1 more of this film's cells was dropped for beginning to crystallise. r²SCAN relaxed the cells to zero pressure, though a cube keeps a shear stress of about 1 GPa, and aged them: it put a vacancy (neutral, and +2) or a proton at each O, or a hydride beside each metal atom, relaxed, undid that and relaxed again, and kept any form that was over 0.04 eV lower with no O–O or metal–metal bond. A wider search can still find lower ones. A sputtered or ALD film isn't made so, and its structure may differ.", "known_errors": "At three sites in r²SCAN with a whole hole, a 3×3×3 mesh in place of the four k-points changed the cross-section by 1% on average, and moved the edge and peaks by at most 0.1 eV, though a faint peak can come or go. No larger cell was tried, and no second code has repeated a spectrum.", "lab_check": "Six measured peaks of crystalline β-Ga₂O₃, In₂O₃ and Mg(OH)₂ were compared with our nearest ones. On the scale that we had fixed beforehand, from the highest peaks of ZnO and MgO, r²SCAN's with a whole hole were 1.0 eV off on average, or 30% of the peaks' spacing, which misses our bar of 15%. That matched different peaks of MgO, so after seeing the spectra we set the scale here on ZnO alone. On it the miss is 0.5 eV (15%) with a whole hole in either functional, which is no fresh test. Half a hole does as well on the oxides, but gives no separate first peak in the hydroxide. The heights weren't checked, and we found no measured spectrum of a film like these or of a defect.", "series": "O K edges: oxygen vacancies in amorphous Ga–Zn oxide (Ga:Zn = 1:2)", "cell": {"name": "cell 6, site 147", "atoms_with_no_defect": "Ga24 Zn48 O84", "side_Å": 12.54, "film's_density_g/cm³": 5.14}, "charge": "+2", "metals_about_the_vacant_site_in_the_perfect_film": "GaZn2", "atoms_within_4_Å_of_the_defect_or_described_below,_by_their_numbers_in_this_cell,_xyz_in_Å": "the vacant site: 0.00 0.00 0.00; O 92: 1.22 -0.73 0.52; Zn 32: 0.05 0.32 1.82; Ga 21: 0.37 -1.73 -0.73; O 152: -1.46 -1.28 -0.40; Zn 35: -2.07 0.46 -0.48; O 135: -1.79 1.09 1.29; O 125: 0.92 -1.28 -2.52; Ga 4: 2.99 -0.02 0.83; O 114: 0.31 2.20 2.41; O 94: 2.77 1.75 0.28; O 84: -2.33 1.82 -1.70; O 128: -0.17 3.44 0.08; Zn 57: -0.58 2.62 -2.16; Zn 55: 1.49 2.95 1.03; O 110: -0.34 -0.75 3.42; Ga 7: -1.34 2.93 1.46; Ga 16: -2.34 -2.61 0.59; Zn 48: 1.15 0.51 -3.35; O 142: -0.05 -3.41 -1.39; O 102: 1.39 2.43 -2.45; O 96: 2.74 -0.13 2.63; Zn 26: -0.70 -2.37 -2.98; O 108: -0.94 -3.46 1.45; O 151: 3.13 0.45 -2.29; Ga 5: 2.94 2.12 -1.51; Zn 34: -3.32 0.18 2.19", "about_this_form": ["The film doesn't go back once this defect is undone, so its changes include a lasting rearrangement."], "O": "atom 152", "is": "the most changed O within 4 Å", "neighbours_(and_how_many_O_each_metal_has)": "Zn at 1.85 Å (3 O), Ga at 1.87 Å (4 O), Ga at 1.91 Å (4 O)", "from_the_defect_Å": 1.99, "in_the_perfect_film": "Ga at 1.83 Å (5 O), Zn at 1.88 Å (4 O), Zn at 1.94 Å (4 O)", "moved_from_there_Å": 1.51, "initial-state_shift_in_r²SCAN_eV": 0.49, "of_which_the_change_from_the_perfect_film_eV": 1.06, "absorption_in_the_perfect_film": {"cross-section_in_Mb_at_every_0.5_eV_from_528_eV": {"r²SCAN, whole hole": "0.00 0.00 0.00 0.00 0.00 0.01 0.04 0.11 0.23 0.41 0.65 0.84 0.82 0.80 0.80 0.72 0.68 0.72 0.81 0.86 0.87 0.81 0.70 0.63 0.58 0.57 0.56 0.53 0.49 0.46 0.42 0.38 0.39 0.41 0.42 0.39 0.36 0.35 0.34 0.34 0.36", "r²SCAN, half a hole": "0.00 0.00 0.00 0.00 0.01 0.03 0.08 0.15 0.24 0.37 0.57 0.72 0.78 0.82 0.79 0.74 0.76 0.84 0.86 0.90 1.01 1.03 0.94 0.80 0.74 0.74 0.70 0.65 0.61 0.57 0.52 0.48 0.50 0.54 0.51 0.47 0.45 0.41 0.39 0.40 0.41", "LAK, whole hole": "0.00 0.00 0.00 0.00 0.00 0.01 0.05 0.13 0.25 0.43 0.67 0.82 0.78 0.79 0.79 0.70 0.66 0.69 0.78 0.84 0.84 0.77 0.67 0.60 0.56 0.55 0.54 0.50 0.47 0.44 0.41 0.38 0.39 0.41 0.42 0.38 0.35 0.34 0.33 0.34 0.36"}, "peaks_in_eV_(and_Mb)": {"r²SCAN, whole hole": "533.7 (0.86), 537.8 (0.88), 544.8 (0.43)", "r²SCAN, half a hole": "534.5 (0.82), 538.3 (1.04), 544.5 (0.54)", "LAK, whole hole": "533.5 (0.83), 534.7 (0.81), 537.8 (0.85), 544.8 (0.42)"}, "edge_eV": {"r²SCAN, whole hole": 532.06, "r²SCAN, half a hole": 532.06, "LAK, whole hole": 532.01}, "mean_energy_eV": {"r²SCAN, whole hole": 538.84, "r²SCAN, half a hole": 539.18, "LAK, whole hole": 538.8}}, "absorption_with_the_defect": {"cross-section_in_Mb_at_every_0.5_eV_from_528_eV": {"r²SCAN, whole hole": "0.00 0.00 0.00 0.00 0.00 0.00 0.01 0.04 0.12 0.33 0.68 0.91 0.86 0.72 0.66 0.68 0.76 0.90 1.00 1.01 0.90 0.76 0.70 0.66 0.62 0.61 0.58 0.52 0.47 0.43 0.41 0.41 0.41 0.40 0.38 0.36 0.31 0.30 0.32 0.34 0.37", "r²SCAN, half a hole": "0.00 0.00 0.00 0.00 0.00 0.00 0.02 0.06 0.17 0.36 0.60 0.77 0.76 0.69 0.63 0.62 0.73 0.89 1.07 1.21 1.12 0.99 0.91 0.85 0.84 0.81 0.75 0.66 0.59 0.55 0.53 0.53 0.53 0.52 0.48 0.39 0.35 0.35 0.37 0.40 0.44", "LAK, whole hole": "0.00 0.00 0.00 0.00 0.00 0.00 0.02 0.07 0.17 0.43 0.74 0.84 0.75 0.65 0.63 0.68 0.77 0.91 1.00 0.96 0.83 0.71 0.66 0.62 0.60 0.61 0.58 0.51 0.46 0.43 0.41 0.39 0.39 0.38 0.38 0.35 0.31 0.30 0.32 0.34 0.36"}, "peaks_in_eV_(and_Mb)": {"r²SCAN, whole hole": "533.6 (0.93), 537.3 (1.02)", "r²SCAN, half a hole": "533.7 (0.79), 537.5 (1.22)", "LAK, whole hole": "533.4 (0.84), 537.0 (1.00)"}, "edge_eV": {"r²SCAN, whole hole": 532.35, "r²SCAN, half a hole": 532.23, "LAK, whole hole": 532.2}, "mean_energy_eV": {"r²SCAN, whole hole": 538.83, "r²SCAN, half a hole": 539.22, "LAK, whole hole": 538.8}}, "change_from_the_perfect_film_eV": {"edge": {"r²SCAN, whole hole": 0.29, "r²SCAN, half a hole": 0.17, "LAK, whole hole": 0.19}, "mean energy": {"r²SCAN, whole hole": 0.0, "r²SCAN, half a hole": 0.05, "LAK, whole hole": 0.0}}, "run_times": ["r²SCAN ground state, with core levels and field gradients, in VASP, 2 runs (155 to 156 atoms): 426 to 522 s each on 16 vCPUs (AMD EPYC, Intel Xeon).", "r²SCAN single point with a core hole, and its absorption at that density, in VASP, 2 runs (155 to 156 atoms): 1,432 to 2,018 s each on 16 vCPUs (AMD EPYC, Intel Xeon).", "r²SCAN single point with half a core hole, and its absorption at that density, in VASP, 2 runs (155 to 156 atoms): 1,618 to 1,627 s each on 16 vCPUs (AMD EPYC).", "LAK single point with a core hole, and its absorption at that density, in VASP, 2 runs (155 to 156 atoms): 1,905 to 1,932 s each on 16 vCPUs (AMD EPYC).", "LAK ground state, with core levels and field gradients, in VASP, 2 runs (155 to 156 atoms): 454 to 619 s each on 16 vCPUs (AMD EPYC, Intel Xeon)."]}